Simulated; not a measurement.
{"formula": "Ti8ON4", "space_group": "P-4m2", "property": "Bader charges", "method": {"name": "r²SCAN, with Bader's analysis of the density", "program": "our DFT code", "known_error": "In our tests on over 100 crystals, our DFT code's and VASP's mean charges of an element differed by 0.01 e in the median, and by about 0.3 e at most, in perchlorates, where our DFT code's match a calculation with all the electrons."}, "notes": ["Sites are numbered by element in the order of the structure's list, and are given only where an element's atoms differ by 0.05 e or more.", "A Bader charge is not an oxidation state: in a salt it's usually smaller, and in an alloy it also counts how the atoms share the space.", "Our own script averages the atoms' charges, and gives any maximum of the density on a bond between two like atoms of a non-metal or metalloid to those atoms.", "Electrons between the atoms, as in an electride, count as an atom's unless the density has a maximum there."], "values": {"mean_charges_e": {"Ti": 1.17, "O": -1.54, "N": -1.95}, "charges_of_unlike_sites_e": {"Ti1": 1.15, "Ti2": 1.01, "Ti3": 0.9, "Ti4": 1.6, "N1": -1.9, "N2": -1.9, "N3": -2.0}, "mean_basin_volumes_Å3": {"Ti": 11.7, "O": 10.1, "N": 11.5}}, "structure": {"cell": {"a": 4.19, "c": 8.52}, "sites": [["Ti", "2e", 0, 0, 0.2495], ["Ti", "2f", 0.5, 0.5, 0.2566], ["Ti", "2g", 0, 0.5, 0.0122], ["Ti", "2g", 0, 0.5, 0.484], ["O", "1a", 0, 0, 0], ["N", "1c", 0.5, 0.5, 0.5], ["N", "1d", 0, 0, 0.5], ["N", "2g", 0, 0.5, 0.2497]], "relaxed_in": "r²SCAN", "starting_structure": "a calculated one, made by putting other elements into a structure from the Materials Project or the Crystallography Open Database and relaxing it with the learned potential PET-OMat"}, "ground_state": {"method": "r²SCAN", "program": "our DFT code", "energy_above_hull_meV_per_atom": 53, "magnetic_order": "none"}, "run_times": {"this_property": ["Our DFT code, r²SCAN single point with Bader charges (13 atoms, 576 k-points): 38 s on 4 vCPUs (AMD EPYC)."]}}